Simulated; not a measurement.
{"formula": "Ba3Cu2Zn2As4", "space_group": "P-3m1", "property": "lattice thermal conductivity", "of": {"temperature_K": 600}, "method": {"name": "the phonons' Boltzmann equation with three-phonon, four-phonon and isotope scattering but none by electrons, and wave-like tunnelling between branches, on forces from r²SCAN+rVV10", "program": "The DFT code, phono3py 4.13 and FourPhonon 1.3, with our own scripts for the force constants", "known_error": "In our tests near 300 K, some in PBEsol, crystals that were too anharmonic for this method or had imaginary modes came out at 0.3 to 4 times the measured value."}, "notes": ["The crystal is taken as perfectly ordered, and any mixing of its elements on one kind of site, as in a solid solution, would usually lower the conductivity, and greatly if their masses differ widely.", "An element's sites are numbered in the order in which the structure lists them.", "The supercells' electrons are smeared by 0.2 eV, which weakens any anomaly that comes from the Fermi surface.", "Wavevectors q are in the reciprocal axes of the conventional cell."], "caution": "Some of these results are doubtful; see the notes after them.", "values": {"conductivity_W_per_m_K": null}, "structure": {"cell": {"a": 4.295, "c": 16.722}, "sites": [["Ba", "1a", 0, 0, 0], ["Ba", "2c", 0, 0, 0.2753], ["Cu", "2d", "1/3", "2/3", 0.1381], ["Zn", "2d", "1/3", "2/3", 0.5566], ["As", "2d", "1/3", "2/3", 0.4027], ["As", "2d", "1/3", "2/3", 0.8624]], "relaxed_in": "r²SCAN+rVV10", "starting_structure": "a calculated one from the Alexandria database"}, "ground_state": {"method": "r²SCAN+rVV10", "program": "dft", "energy_above_hull_meV_per_atom": 21, "magnetic_order": "none"}, "notes_on_the_results": {"notes": ["The conductivity isn't settled, since in displacements as large as thermal motion's at 600 K the cubic forces are 32.4% of the harmonic ones, and we trust force constants of the lattice at rest only up to 30%. Its phonons' widths are on average 4.6% of their frequencies. The fitted force constants give no imaginary phonon.", "The solution itself came to 1.69 W/(m K), as a mean over directions. That and the figures below may be far off, and count as no values. In our tests, crystals that were too anharmonic mostly came out at 0.4 to 0.9 times their measured conductivities, but CuI at 4 times. The force constants were fitted to the forces in 92 randomly displaced supercells, without the long-range forces of Born charges, which need a gap.", "By direction, the solution came to 1.90 W/(m K) in the plane of a and b, and 1.29 along c.", "In r²SCAN+rVV10 the crystal has no gap, or one of under 0.1 eV. Heat that electrons carry, which is most of a good metal's, is left out, and so is their scattering of phonons. In our test, InAs, InSb and black phosphorus, whose calculated gaps are under 0.1 eV, came within 13% of their measured conductivities. Cu, TiC and θ-TaN came within 15% of the lattice's part in published calculations that have that scattering, but W was 4 times as high. Al was about 2 to 3.5 times as high as published even without it. TiN, HfN, TaC and NbC, which were checked for their high values, were 4 to 9 times as high as published lattice parts.", "The heat capacity is 1.69 MJ/(m³ K). In displacements as large as classical thermal motion's, the cubic forces are 32% of the harmonic ones. The strongest bonds set that figure, which says little of a loosely held atom. Over all the modes, most of which carry little heat, the phonons' widths are on average 4.6% of their frequencies. Four-phonon collisions make 10% of the scattering of those that carry the heat.", "Half of the heat is carried by phonons below 42 cm⁻¹, and nine tenths below 96, in a spectrum that reaches 205 and whose widest gap runs from 150 to 163. Half is carried by free paths of over 17 nm, in modes that hold 0.96% of the heat capacity. Half is carried by phonons that are faster than 2.1 km/s, and half by those that live longer than 7.1 ps. These medians follow whichever modes still carry the heat, so more scattering can raise them.", "By frequency, in steps of 20 cm⁻¹ from zero, the shares of the heat are 7, 39, 21, 17, 7 and 4%, with 5% above 120. By branch, counted from the lowest at each wavevector, the first 6 carry 20, 19, 20, 7, 9 and 2%, and the other 27 together 23%.", "These are the 8 modes with the largest shares of the heat on this mesh of 675 wavevectors, each with its number of equivalent wavevectors, its frequency, speed and lifetime, and their joint share: branch 3 at q = (1/15, 0, 0), ×6, 26 cm⁻¹, 4.3 km/s, 28 ps, 7.7%; branch 3 at q = (0, 0, 1/3), ×2, 27 cm⁻¹, 4.0 km/s, 44 ps, 4.7%; branch 2 at q = (1/15, 0, 0), ×6, 15 cm⁻¹, 2.5 km/s, 36 ps, 3.5%; branch 2 at q = (0, 1/15, 1/3), ×6, 22 cm⁻¹, 2.4 km/s, 39 ps, 3.3%; branch 1 at q = (1/15, 0, 1/3), ×6, 21 cm⁻¹, 2.3 km/s, 36 ps, 3.0%; branch 5 at q = (1/15, 1/15, 1/3), ×12, 50 cm⁻¹, 3.8 km/s, 7.1 ps, 2.4%; branch 5 at q = (0, 1/15, 1/3), ×6, 37 cm⁻¹, 3.8 km/s, 11 ps, 2.3%; branch 1 at q = (1/15, 0, 0), ×6, 14 cm⁻¹, 2.4 km/s, 26 ps, 2.3%. The modes nearest Γ also stand for the longer waves that the mesh misses, so their shares, and those of the lowest frequencies, depend on the mesh.", "It would be 11% higher without four-phonon scattering, the same with one isotope of each element, and 1% lower by relaxation times, which treat every collision as resisting the flow. Tunnelling between modes gives 10% of it, or 0.17 W/(m K), which is left out of the shares of the heat above. Our own correction for the longest sound waves, which phono3py's mesh samples poorly, gives 12% of the conductivity. In grains of 100 nm, whose walls scatter every phonon, it is 1.32 W/(m K), or 78% as much. That includes 0.17 W/(m K) of tunnelling, which was calculated again with the walls' scattering added to the modes' widths. Of the heat in those grains, tunnelling aside, half is carried below 53 cm⁻¹ and nine tenths below 103, and the lowest three branches carry 50%. With tunnelling, the conductivity within such a grain is 1.53 W/(m K) along a, 1.53 along b and 0.90 along c. Tunnelling isn't calculated again for the mean values without four-phonon scattering and with one isotope of each element, but is held at 0.17 W/(m K).", "By the fitted force constants, the lowest optical mode at Γ is 36 cm⁻¹, moving the atoms mostly perpendicular to c, with 37% of its kinetic energy on Ba (37% on Ba2), 35% on As (28% on As1) and 21% on Zn; and the lowest mode of the waves that double the cell, at A, is 21 cm⁻¹, moving the atoms mostly perpendicular to c, with 46% of its kinetic energy on Ba (25% on Ba2 and 21% on Ba1), 30% on As (19% on As2 and 11% on As1) and 17% on Cu. Under 40 cm⁻¹ the fit can be off by tens of cm⁻¹, and can hide a weak instability. A mode can be low because its atoms are heavy, so these shares needn't show which atom is held most loosely.", "At 600 K its phonons are strongly damped. Heat then also shifts their frequencies, which is left out, and can change the value by a third or more.", "A separate calculation of its harmonic spectrum, by frozen waves, found no imaginary mode at its own wavevectors.", "The remaining notes are on the crystal's structure and ground state.", "The ground state's bands, in r²SCAN+rVV10, touch or overlap only slightly, and that functional can close a real gap."]}, "run_times": {"this_property": ["Drawing of randomly displaced supercells: 1 s on 4 vCPUs (Intel Xeon).", "r²SCAN+rVV10 single point, 96 runs: from 19 s (33 atoms, 36 k-points) to 66 s (44 atoms, 24 k-points) on 16 vCPUs, summing to 63 min.", "phono3py and FourPhonon, phonon Boltzmann transport with three-phonon scattering and randomly sampled four-phonon processes, after a fit of force constants to given forces (11 atoms, 675 three-phonon q-points): 2.4 min on 16 vCPUs (AMD EPYC).", "Together these used 18 vCPU-hours."]}}